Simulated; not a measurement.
{"material": "Fm-3m PaN(110) on P-62m Pd₂Si(10-10)", "family": "joints between two conductors", "design": {"substrate": "Pd2Si", "film": "PaN", "fit": 1}, "method": "One abrupt interface between two stoichiometric slabs in vacuum, at 0 K, with the film strained to the substrate. Indices are on the axes of each space group's standard setting. Each crystal was relaxed beforehand in r²SCAN+rVV10 in VASP. The learned potential PET-MAD ranked its faces and endings, and with D3 chose the arrangement, and but for magnetic metals and some other magnets set the film's thinning and inner displacements and each slab's far face, which DFT holds as they are. r²SCAN+rVV10 in our DFT code (PAW, 480 eV, dipole correction) relaxed up to 6 Å on each side of the interface, and the same atoms of each slab alone, for up to three pairs of endings. The values are those of the pair whose joined cell has the lowest energy in that DFT, once their unlike far faces are allowed for. The joined cells have the same atoms, and what one far face costs more than another is taken from single points of the same method, on slabs as wide as one repeat of the ending, which have those far faces, as the potential relaxed them, under the same top.", "check_against_measurements": {"summary": "The works were compared with published values for 30 pairs. The 6 pairs of solid elements, whose values rest on estimated surface energies, were 0.27 J/m² off (root mean square), but the 24 of a metal on a carbide, nitride or boride, mostly measured as liquid drops and then raised by 28% (the median by which the solid metals' calculated surface energies exceed their liquids' measured surface tensions), were 1.3 J/m² too high on average, and their differences hardly beat predicting none (1.15 against 1.26 J/m²). The work functions of 41 faces, nearly all of elements, were 0.31 eV off, and 0.11 eV too low on average. Works between other compounds, and the distance, are unchecked. About a fifth of the library was added after this comparison: most of its magnets, ordered alloys and semimetals, every crystal of over 24 atoms, and those with Pr, Nd or a noble gas.", "properties": {"work of separation": {"bar": "missed, with an error in a change of 1.18 J/m², against a bar of 0.45 and 1.44 for predicting no change", "least_change_taken_as_resolved": "1.45 J/m²"}, "contact potential": {"bar": "missed, with an error in a change of 0.41 eV, against a bar of 0.30 and 0.82 for predicting no change", "least_change_taken_as_resolved": "0.45 eV"}}}, "warnings": ["Nothing tests how far the two crystals would react in time, or whether this interface could be grown. Other faces, endings or oxygen contents can give very different values."], "caution": "Some of these results are doubtful; see the notes after them.", "substrate": {"formula": "Pd2Si", "space_group": "P-62m", "lattice_lengths_A": [6.466, 6.466, 3.492], "face": "(10-10)", "cells_in_the_ending": 1, "outer_planes_before_relaxing": "Pd₂Si, Pd at 1.5 Å, Si at 1.9 Å, Pd at 2.2 Å", "on_the_relaxed_bare_face": "each element's outermost atom lies at a depth of 0.0 Å for Pd and 0.1 Å for Si", "bare_work_function_eV": 4.69}, "film": {"formula": "PaN", "space_group": "Fm-3m", "lattice_lengths_A": [4.935, 4.935, 4.935], "face": "(110)", "cells_in_the_ending": 1, "outer_planes_before_relaxing": "PaN, PaN at 1.7 Å", "on_the_relaxed_bare_face": "each element's outermost atom lies at a depth of 0.0 Å for Pa and 0.2 Å for N", "note": "The lattice lengths are the unstrained crystal's, and the bare levels the strained film's.", "bare_work_function_eV": 2.82}, "fit": "4 cells of PaN(110) on 3 of Pd₂Si(10-10), with [1-10] along [0001], in 67.7 Å² and 137 atoms; the film is strained by +0.1% and −1.8% in the plane and +0.9% along its normal", "values": {"work_of_separation_J_per_m2": 2.51, "shortest_distance_across_A": 2.29, "contact_potential_eV": -1.87}, "standard_errors": {"work_of_separation_J_per_m2": 0.01, "contact_potential_eV": 0.03, "shortest_distance_across_A": 0.01}, "definitions": {"work_of_separation_J_per_m2": "The energy to part the interface into two relaxed slabs, with the film still strained.", "shortest_distance_across_A": "The shortest distance between an atom of the substrate and one of the film.", "contact_potential_eV": "The film's work function less the substrate's, on the bare faces that join.", "standard_errors": "Rough allowances for tied endings, a field in a slab, charge in r²SCAN's bands or a semimetal's gap on the k-mesh. They aren't statistical, and leave out the method's own error."}, "search": ["the learned potential PET-MAD, with D3's dispersion, relaxed 30 placings of 3 pairs of endings, and has a work of separation of 2.99 J/m² for this one", "Pd₂Si ends, before relaxing and in one cell of its face, in Pd₂Si, Pd at 1.5 Å, Si at 1.9 Å, Pd at 2.2 Å", "PaN ends, before relaxing and in one cell of its face, in PaN, PaN at 1.7 Å"], "other_endings": null, "bonding": "shortest distance across 2.29 Å (N–Pd, the film's atom first); contacts within 1.17 times their covalent radii and 0.7 Å of both atoms' shortest: N–Pd 3.0 per nm² at 2.29–2.41 Å, Pa–Pd 10.3 per nm² at 2.65–3.28 Å, Pa–Si 8.9 per nm² at 2.91–3.23 Å", "structure": {"cell_A": [[3.492, 0.0, 0.0], [0.0, 19.397, 0.0], [0.0, 0.0, 43.2]], "symbols": "Pd Si Pd Pd Si Pd Pd Pd Si Pd Si Pd Pd Si Pd Pd Pd Si Pd Si Pd Pd Si Pd Pd Pd Si Pd Si Pd Pd Si Pd Pd Pd Si Pd Si Pd Pd Si Pd Pd Pd Si Pd Si Pd Pd Si Pd Pd Pd Si Pd Si Pd Pd Si Pd Pd Pd Si Pd Si Pd Pd Si Pd Pd Pd Si Pd Si Pd Pd Si Pd Pd Pd Si Pa N Pa N Pa N Pa N Pa N Pa N Pa N Pa N Pa N Pa N Pa N Pa N Pa N Pa N Pa N Pa N Pa N Pa N Pa N Pa N Pa N Pa N Pa N Pa N Pa N Pa N Pa N Pa N", "substrate_atoms": 81, "positions_from_the_learned_potential_A": [[1.74, 4.07, 7.59], [1.75, 19.38, 8.01], [3.49, 1.79, 8.26], [3.49, 5.28, 9.42], [1.75, 3.24, 9.73], [1.74, 0.9, 10.24], [3.49, 2.58, 11.7], [1.75, 4.75, 11.61], [3.49, 19.39, 11.67], [1.75, 0.86, 13.12], [1.75, 3.23, 13.5], [0.0, 5.19, 13.84], [0.0, 1.96, 15.03], [1.75, 6.47, 15.37], [1.75, 4.09, 15.75], [0.0, 5.78, 17.24], [1.75, 1.52, 17.24], [0.0, 3.23, 17.24], [1.74, 4.02, 18.74], [1.76, 19.36, 19.09], [0.0, 1.85, 19.45], [3.49, 5.43, 20.38], [1.76, 3.04, 20.94], [1.75, 0.7, 21.39], [0.0, 2.59, 22.64], [1.74, 4.86, 22.45], [0.0, 19.29, 22.81], [1.74, 10.54, 7.59], [1.75, 6.45, 8.01], [3.49, 8.26, 8.26], [3.49, 11.74, 9.42], [1.75, 9.71, 9.73], [1.74, 7.37, 10.24], [3.49, 9.05, 11.7], [1.75, 11.22, 11.61], [3.49, 6.46, 11.67], [1.75, 7.32, 13.12], [1.75, 9.7, 13.5], [0.0, 11.66, 13.84], [0.0, 8.43, 15.03], [1.75, 12.93, 15.37], [1.75, 10.55, 15.75], [0.0, 12.24, 17.24], [1.75, 7.99, 17.24], [0.0, 9.7, 17.24], [1.74, 10.55, 18.69], [1.75, 6.5, 19.08], [3.49, 8.45, 19.45], [0.0, 11.61, 20.62], [1.75, 9.78, 20.95], [1.75, 7.42, 21.41], [0.0, 9.12, 22.77], [1.75, 11.32, 22.87], [0.0, 6.61, 22.89], [1.74, 17.0, 7.59], [1.75, 12.91, 8.01], [3.49, 14.73, 8.26], [3.49, 18.21, 9.42], [1.75, 16.18, 9.73], [1.74, 13.83, 10.24], [3.49, 15.51, 11.7], [1.75, 17.68, 11.61], [3.49, 12.92, 11.67], [1.75, 13.79, 13.12], [1.75, 16.16, 13.5], [0.0, 18.12, 13.84], [0.0, 14.89, 15.03], [1.75, 19.4, 15.37], [1.75, 17.02, 15.75], [0.0, 18.71, 17.24], [1.75, 14.45, 17.24], [0.0, 16.16, 17.24], [1.75, 17.01, 18.7], [1.76, 12.91, 19.05], [0.0, 14.9, 19.43], [0.0, 17.96, 20.71], [1.75, 16.16, 20.94], [1.75, 13.75, 21.27], [0.0, 15.45, 22.57], [1.74, 17.49, 23.03], [0.0, 13.0, 22.77], [1.76, 0.02, 35.61], [1.75, 17.01, 35.46], [0.01, 17.0, 34.0], [3.49, 0.04, 34.05], [1.75, 0.03, 32.2], [1.75, 17.01, 32.11], [3.49, 17.0, 30.43], [3.49, 14.58, 30.43], [1.75, 19.38, 28.65], [1.74, 17.0, 28.64], [0.01, 16.96, 26.71], [0.0, 0.03, 26.89], [1.75, 0.24, 25.14], [1.75, 17.34, 25.39], [1.76, 14.57, 35.61], [1.75, 12.17, 35.46], [0.01, 12.15, 34.0], [3.49, 14.58, 34.05], [1.75, 14.58, 32.2], [1.75, 12.16, 32.11], [3.49, 12.15, 30.43], [3.49, 9.73, 30.43], [1.75, 14.6, 28.57], [1.74, 12.2, 28.73], [0.01, 12.07, 26.88], [3.49, 14.52, 26.69], [1.75, 14.28, 24.91], [1.75, 12.04, 25.47], [1.76, 9.72, 35.61], [1.75, 7.32, 35.46], [0.01, 7.3, 34.0], [3.49, 9.73, 34.05], [1.75, 9.73, 32.2], [1.75, 7.31, 32.11], [3.49, 7.3, 30.43], [3.49, 4.88, 30.43], [1.75, 9.74, 28.67], [1.74, 7.32, 28.78], [0.01, 7.25, 27.0], [3.49, 9.67, 26.76], [1.75, 9.5, 25.07], [1.75, 7.27, 25.6], [1.76, 4.87, 35.61], [1.75, 2.47, 35.46], [0.01, 2.46, 34.0], [3.49, 4.88, 34.05], [1.75, 4.88, 32.2], [1.75, 2.46, 32.11], [3.49, 2.45, 30.43], [3.49, 0.03, 30.43], [1.75, 4.86, 28.69], [1.75, 2.42, 28.74], [0.01, 2.5, 26.94], [0.0, 4.88, 26.79], [1.75, 4.9, 25.09], [1.76, 2.58, 25.5]], "relaxed_positions_A": [[1.74, 4.07, 7.59], [1.75, 19.38, 8.01], [3.49, 1.79, 8.26], [3.49, 5.28, 9.42], [1.75, 3.24, 9.73], [1.74, 0.9, 10.24], [3.49, 2.58, 11.7], [1.75, 4.75, 11.61], [3.49, 19.39, 11.67], [1.75, 0.86, 13.12], [1.75, 3.23, 13.5], [0.0, 5.19, 13.84], [0.0, 1.96, 15.03], [1.75, 6.47, 15.37], [1.75, 4.09, 15.75], [0.0, 5.78, 17.24], [1.75, 1.52, 17.24], [0.0, 3.23, 17.24], [1.75, 4.01, 18.77], [1.75, 19.33, 19.07], [0.0, 1.79, 19.43], [3.49, 5.53, 20.35], [1.75, 2.97, 20.91], [1.75, 0.63, 21.39], [0.0, 2.52, 22.51], [1.75, 4.8, 22.4], [0.0, 19.32, 22.84], [1.74, 10.54, 7.59], [1.75, 6.45, 8.01], [3.49, 8.26, 8.26], [3.49, 11.74, 9.42], [1.75, 9.71, 9.73], [1.74, 7.37, 10.24], [3.49, 9.05, 11.7], [1.75, 11.22, 11.61], [3.49, 6.46, 11.67], [1.75, 7.32, 13.12], [1.75, 9.7, 13.5], [0.0, 11.66, 13.84], [0.0, 8.43, 15.03], [1.75, 12.93, 15.37], [1.75, 10.55, 15.75], [0.0, 12.24, 17.24], [1.75, 7.99, 17.24], [0.0, 9.7, 17.24], [1.75, 10.57, 18.72], [1.75, 6.53, 19.09], [3.49, 8.49, 19.51], [0.0, 11.57, 20.75], [1.75, 9.82, 21.03], [1.75, 7.43, 21.46], [0.0, 9.15, 22.72], [1.75, 11.43, 23.02], [0.0, 6.57, 22.89], [1.74, 17.0, 7.59], [1.75, 12.91, 8.01], [3.49, 14.73, 8.26], [3.49, 18.21, 9.42], [1.75, 16.18, 9.73], [1.74, 13.83, 10.24], [3.49, 15.51, 11.7], [1.75, 17.68, 11.61], [3.49, 12.92, 11.67], [1.75, 13.79, 13.12], [1.75, 16.16, 13.5], [0.0, 18.12, 13.84], [0.0, 14.89, 15.03], [1.75, 19.4, 15.37], [1.75, 17.02, 15.75], [0.0, 18.71, 17.24], [1.75, 14.45, 17.24], [0.0, 16.16, 17.24], [1.75, 17.0, 18.7], [1.75, 12.91, 19.07], [0.0, 14.86, 19.42], [0.0, 17.94, 20.72], [1.75, 16.16, 20.94], [1.75, 13.74, 21.29], [0.0, 15.53, 22.47], [1.75, 17.55, 23.08], [0.0, 13.12, 22.83], [1.76, -0.01, 35.59], [1.76, 16.98, 35.44], [0.01, 16.97, 33.98], [3.49, -0.0, 34.03], [1.75, -0.01, 32.18], [1.75, 16.97, 32.09], [3.49, 16.97, 30.4], [3.49, 14.54, 30.4], [1.75, 19.38, 28.64], [1.75, 16.95, 28.58], [0.0, 16.98, 26.75], [0.0, -0.01, 26.85], [1.75, 0.26, 25.15], [1.75, 17.32, 25.36], [1.76, 14.53, 35.59], [1.76, 12.13, 35.44], [0.01, 12.12, 33.98], [3.49, 14.55, 34.03], [1.75, 14.54, 32.18], [1.75, 12.13, 32.09], [3.49, 12.12, 30.4], [3.49, 9.69, 30.4], [1.75, 14.54, 28.56], [1.75, 12.12, 28.66], [0.0, 12.05, 26.86], [3.49, 14.52, 26.7], [1.75, 14.31, 24.97], [1.75, 12.0, 25.36], [1.76, 9.69, 35.59], [1.76, 7.28, 35.44], [0.01, 7.27, 33.98], [3.49, 9.7, 34.03], [1.75, 9.69, 32.18], [1.75, 7.28, 32.09], [3.49, 7.27, 30.4], [3.49, 4.84, 30.4], [1.75, 9.69, 28.64], [1.75, 7.26, 28.71], [0.0, 7.24, 26.98], [3.49, 9.65, 26.78], [1.75, 9.48, 25.08], [1.75, 7.27, 25.52], [1.76, 4.84, 35.59], [1.76, 2.43, 35.44], [0.01, 2.42, 33.98], [3.49, 4.85, 34.03], [1.75, 4.84, 32.18], [1.75, 2.43, 32.09], [3.49, 2.42, 30.4], [3.49, -0.01, 30.4], [1.75, 4.84, 28.66], [1.75, 2.4, 28.71], [0.0, 2.49, 26.95], [0.0, 4.84, 26.75], [1.75, 4.92, 25.04], [1.75, 2.66, 25.47]], "largest_force_eV_per_A": 0.013}, "notes_on_the_results": {"warnings": ["The comparison with measurements ranked the pairs of endings by their works of separation less the learned potential's costs of cutting their faces, and wasn't repeated with this ranking.", "Another pair of endings ties with the first in this ranking, so its values could have come first."], "why_null": "Values of other_endings that aren't known to be sound are left out."}, "run_times": ["structure search with the learned potential PET-MAD and D3 (137 atoms): 202 s on 16 vCPUs (Intel Xeon).", "r²SCAN+rVV10 relaxation of a slab in our DFT code, 9 runs (56 to 137 atoms): 1,001 to 6,666 s each on 16 vCPUs (AMD EPYC, Intel Xeon).", "r²SCAN+rVV10 single point of a slab in our DFT code, 4 runs (56 to 137 atoms): 436 to 6,217 s each on 16 vCPUs (AMD EPYC, Intel Xeon).", "r²SCAN+rVV10 relaxation of a slab in our DFT code, 3 runs (81 atoms): 115 to 231 s each on 16 vCPUs (AMD EPYC).", "r²SCAN+rVV10 single point of a slab in our DFT code, 3 runs (81 atoms): 104 to 351 s each on 16 vCPUs (AMD EPYC).", "r²SCAN+rVV10 single points of two or three slabs that differ in their far faces, for the ranking, in our DFT code, 2 runs (27 to 36 atoms): 296 to 324 s each on 16 vCPUs (Intel Xeon)."]}